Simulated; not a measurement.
{"formula": "MgCd7O8", "space_group": "P3m1", "property": "Pockels effect", "method": {"name": "r²SCAN perturbation theory for χ⁽²⁾, the Raman tensors, the Born charges and the vibrations at Γ, in a clamped cell at 0 K and at low optical frequency", "program": "The DFT code, with our own scripts for combining those by Veithen, Gonze and Ghosez's formula", "known_error": "The error of these figures isn't known, since our tests against measurement counted no such run."}, "notes": ["The remaining notes are on the crystal's structure and ground state.", "The gap of an oxide of Zn, Cd, In or tetravalent Sn in r²SCAN is often half the real one."], "caution": "Some of these results are doubtful; see the notes after them.", "values": {"largest_r_pm_per_V": null, "largest_n3r_pm_per_V": null, "largest_n3r_over_the_permittivity_along_the_field_pm_per_V": null}, "structure": {"cell": {"a": 7.184, "c": 5.597}, "sites": [["Mg", "1a", 0, 0, 0], ["Cd", "1b", "1/3", "2/3", 0.4919], ["Cd", "3d", 0.5026, 0.4974, 0.9916], ["Cd", "3d", 0.8376, 0.1624, 0.498], ["O", "1a", 0, 0, 0.3512], ["O", "1b", "1/3", "2/3", 0.8873], ["O", "3d", 0.5019, 0.4981, 0.3877], ["O", "3d", 0.8464, 0.1536, 0.8947]], "relaxed_in": "r²SCAN", "starting_structure": "a calculated one, made by putting other elements into a structure from the Materials Project or the Crystallography Open Database and relaxing it with the learned potential PET-OMat"}, "ground_state": {"method": "r²SCAN", "program": "dft", "energy_above_hull_meV_per_atom": 89, "magnetic_order": "none"}, "notes_on_the_results": {"notes": ["This run failed a check, so its figures are only in these notes, as calculated, and aren't given as values. In r²SCAN the least direct gap is only 0.51 eV, under our limit of 0.7 eV, below which a response of third order depends strongly on the gap, and may not be converged.", "The electrons' response keeps r²SCAN's own gap, which is about 0.5 eV on its k-mesh, though a mesh can miss the band edges. The cell is clamped, as above its acoustic resonances, so the part that a piezoelectric strain adds is left out.", "r in pm/V, with its electrons' and its ions' parts in brackets, and x along a and z along c: r₅₁ = −6.11 (−6.78, +0.66), r₁₃ = −5.92 (−6.44, +0.52), r₃₃ = +4.04 (+8.37, −4.34), r₂₂ = −0.41 (+0.10, −0.51), and symmetry gives the rest.", "The largest coefficient for any polarisation of the light and direction of the field is 6.58 pm/V, for light polarised at θ = 57° from z and φ = −30° from x, and a field at θ = 63° from z and φ = −30° from x. The clamped permittivity along that field is 10.4.", "Of that coefficient, taken as positive, the electrons give +6.39 pm/V and the ions +0.19. The ions' largest parts come from the vibrations at 263 cm⁻¹ (+0.31 pm/V, with its kinetic energy 38% on Mg, 37% on O and 25% on Cd), 265 cm⁻¹ (−0.20 pm/V, with 46% on Mg, 29% on O and 25% on Cd) and 328 cm⁻¹ (+0.16 pm/V, with 80% on O and 10% on Mg).", "The electrons' refractive index n at low frequency is 2.395 for light polarised across c and 2.336 along it. A field E changes the refractive index n by −n³rE/2.", "The product n³r reaches 88.6 pm/V, for about the same light and field as r.", "The ratio of n³r to the clamped permittivity along the field reaches 8.53 pm/V, for about the same light and field as r."]}, "run_times": {"this_property": ["r²SCAN DFPT Raman tensors and χ⁽²⁾ with their ground state (16 atoms, 4×4×4 k-mesh, 288-point k-mesh for the density and further k-points of its own for the field's response): 20 min on 16 vCPUs (Intel Xeon).", "r²SCAN DFPT Γ-point phonons, permittivity and Born charges with their ground state (16 atoms, 189 k-points, further k-points of its own for the field's response): 3.7 min on 16 vCPUs (Intel Xeon).", "Together these used 6.3 vCPU-hours."]}}